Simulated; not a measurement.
{"property": "capture of carriers at a defect's level", "host": "α-Al₂O₃", "formula": "Al2O3", "space_group": "R-3c", "defect": "Si on a site of Al next to an interstitial H", "symbol": "Si_Al–H_i", "level": "(-1/-2)", "method": "Every value is calculated by DFT, and not measured, in our plane-wave PAW DFT code. Each is under its method's name: the screened hybrid HSE06; DD-r²SCAN, which is r²SCAN with a share of 1/ε∞ = 0.322 of unscreened exact exchange; the middle-range hybrid HISS; or plain r²SCAN, whose gap is too narrow. The cell has 190 sites, on r²SCAN's lattice, with one mean-value k-point and smooth cutoffs centred on 510 eV (HSE06 and HISS) and 540 eV (DD-r²SCAN and r²SCAN). Each charge's start came from a search of many sites, shapes and spins in r²SCAN and HSE06, on an earlier build. HSE06 relaxed those starts. To find two states that a downhill path joins, one charge's structure is then given the other charge and relaxed. Each method relaxed both states at those spins, and followed each along the line through the minima, with closed shells kept unpolarised. Lower electronic states were searched for at both minima's structures, and not at the other points. The points take a looser SCF tolerance than the default, which moved a test's energy by under 0.2 meV. Where the carrier leaves its orbital on the defect, the difference of the two curves is extended as a straight line. Levels have Kumagai and Oba's correction (Phys. Rev. B 89, 195205), and count from that method's own band edges. The ions beyond the cell are added, as a second vibration that a point charge displaces, to the relaxation energies, Huang–Rhys factors, light, barriers and cross-sections. Cross-sections follow Alkauskas, Yan and Van de Walle (Phys. Rev. B 90, 075202), on each method's anharmonic curves. All take HSE06's electron–phonon coupling with the bands within 26 meV of the edge, uncorrected for the cell's charge, and a point charge's Sommerfeld factor at HSE06's harmonic mean mass. That analysis is by our own code. There is no spin–orbit coupling, dispersion term, vibrational entropy or narrowing of the gap by vibrations.", "lab_check": {"result": "This kind missed most of the marks that were set before it was compared with measurements. Only its levels passed. The figures are HSE06's, mostly for Si, Ge and GaN, and no gate oxide or silicon nitride was checked.", "levels": "Passed in HSE06 and DD-r²SCAN, and missed in the other two. 55 of 57 were found, and missed by 0.13 eV on average (10% of the gap), and by up to 0.67. DD-r²SCAN's missed by 0.13, HISS's by 0.18 and r²SCAN's by 0.28. Differences within a host missed by 0.14 eV, which is 90% of their mean size, though those over 0.2 eV had the right sign in 93% of pairs. The only three in oxides (Ga₂O₃ and ZnO) were all about 0.4 eV too shallow (34 to 71% of their depth). HSE06's gaps of GaN and AlN are 8% too narrow, and the other hybrids' 5 to 16% too wide. Oxides' gaps may be further off.", "relaxation_energies": "Missed. 20 were too large by 0.17 eV on average (53% of the measured mean), as an offset and not a factor, and the other hybrids' were larger still. In GaN about 0.07 eV of that comes from how the measured ones are defined. Changes within a host were good to 28%, and those over 0.1 eV had the right sign in 96% of pairs. Ten phonon energies were 37% too low, largely as they leave out the ions beyond the cell.", "light": "Missed. All 16 energies were too low, by 0.45 eV on average (17%; DD-r²SCAN's missed by 12% and HISS's by 11%) and by up to 1.3 in ZnO, though changes over 0.2 eV within a host all had the right sign. Ten widths in GaN were within 11% on average, but their order was unreliable.", "cross_sections": "Missed badly. 30 of 44 got a value. The 16 that release under three times their relaxation energy were off by a median factor of 10, and by up to 10⁵. The other 14 were off by a median factor of about 6,000, and by up to 10¹⁰ or more, nearly all too low, as were all 7 at attractive centres.", "barriers": "Missed. The cross-sections' own had a value for only 11, which missed by 0.02 eV on average, or as much as their size. Of the 16 classical barriers on the curves, 8 were under 0.1 eV, and the rest were 0.12 to 2.3 eV. So a high barrier or a small cross-section here doesn't show that the real capture is slow."}, "known_error": "A random sample, of 69 levels of 25 defects, was repeated in HSE06 in a cell about twice as large, at one k-point. In gaps over 2 eV the levels moved by 0.3% of the gap on average, the relaxation energies by 1.5% of their mean and the barriers by 5% of theirs. In narrower gaps those were 1.3%, 7% and 27%, the last mostly in a few cases. Cross-sections typically moved under twofold, but at worst by over 10⁵ (in Ge). By the later, fuller set of those repeats, about one in nine distances between the minima, and one in seven Huang–Rhys factors, moved by 10% or more. Searching 26 crossings in all coordinates changed their barriers by about 20% of their mean, and lowered 5 by over 0.1 eV. In a small cell, VASP's HSE06 repeated 172 sums of the two relaxation energies to 0.3% of their mean in the wider gaps, and to 0.5% in the narrower. In one more it ended in another electronic state, and was 55% higher. A barrier that rests on an extended curve is rough. Searching 61 defects again, with three times the random moves, found a lower state at 7 of their 183 stable charges (4%).", "definitions": "Q is the mass-weighted distance along the straight line from the higher charge's minimum (x = 0) to the lower's (x = 1). A charge's relaxation energy is its energy at the other's structure above its own minimum. Its phonon energy is from the cell's curvature along Q about that minimum, and its Huang–Rhys factor counts the phonons in its relaxation. A barrier on the curves is the least classical energy at which the two states meet, with the carrier at its band's edge. Tunnelling or a crossing off the line can make a real activation energy far lower, and a repulsive centre's field adds to it. Marcus's is (released − λ)²/4λ, for the mean relaxation energy λ, where the two are within twofold. A capture is inverted if it releases more than the final charge's relaxation energy. Light's energies are vertical ones, between the level and that band's edge. They're given where they lie in the gap and both charges keep the carrier on the defect, and don't show that it glows. A width is at half height, for a Gaussian. It takes one vibration along the line for all those in the cell, and so is narrower than they would give wherever soft and stiff ones both take part. A cross-section is for direct capture by many phonons alone, into one final structure, and is the coefficient over √(3kT/m), with the density-of-states mass. It leaves out capture through excited or hydrogen-like states, other vibrations, Auger capture and light, so a real one can be far larger. The carrier is taken to be in its band, though many oxides trap holes by themselves. A host's atom between the sites, with an empty site beside it, has sometimes just swung aside by about 1 Å, with its bonds whole. A small v is a vacancy.", "notes_with_values_in_HSE06_unless_they_name_another_method": ["Some of these results are doubtful; see the notes after them."], "band_gap_eV": {"HSE06": 8.11, "DD-r²SCAN": 10.15, "HISS": 9.45, "r²SCAN": 7.15}, "level_above_valence_band_eV": {"HSE06": 7.14, "DD-r²SCAN": 8.47, "HISS": 7.98, "r²SCAN": 6.53}, "distance_between_the_minima_u½Å": {"HSE06": 1.64, "DD-r²SCAN": 1.68, "HISS": 1.69, "r²SCAN": 1.64}, "longest_move_of_an_atom_Å": {"HSE06": 0.15, "DD-r²SCAN": 0.15, "HISS": 0.15, "r²SCAN": 0.14}, "part_of_each_relaxation_energy_from_ions_beyond_the_cell_eV": 0.39, "states": [{"charge": -1, "net_spin_μB": 1, "structure_in_HSE06": "One H lies between the sites, with 1 Si at 1.41 Å, 1 Al at 1.77 Å and 3 O at 2.04 Å. One Si lies 0.62 Å from a 6-fold site of Al, with 1 H at 1.41 Å and 3 O at 1.80 Å. Those two atoms are 1.41 Å apart.", "relaxation_energy_eV": {"HSE06": 1.73, "DD-r²SCAN": 1.88, "HISS": 1.89, "r²SCAN": 1.71}, "phonon_energy_meV": {"HSE06": 67, "DD-r²SCAN": 69, "HISS": 69, "r²SCAN": 67}, "Huang_Rhys_factor": {"HSE06": 24.0, "DD-r²SCAN": 25.0, "HISS": 25.0, "r²SCAN": 23.0}}, {"charge": -2, "net_spin_μB": 0, "structure_in_HSE06": "One H lies between the sites, with 1 Si at 1.44 Å, 1 Al at 1.78 Å and 3 O at 2.07 Å. One Si lies 0.52 Å from a 6-fold site of Al, with 1 H at 1.44 Å and 3 O at 1.95 to 1.96 Å. Those two atoms are 1.44 Å apart.", "relaxation_energy_eV": {"HSE06": 1.69, "DD-r²SCAN": 1.91, "HISS": 1.95, "r²SCAN": 1.56}, "phonon_energy_meV": {"HSE06": 65, "DD-r²SCAN": 67, "HISS": 67, "r²SCAN": 64}, "Huang_Rhys_factor": {"HSE06": 24.0, "DD-r²SCAN": 26.0, "HISS": 27.0, "r²SCAN": 22.0}}], "electron_capture": {"reaction": "Si_Al–H_i(-1) + e⁻ → Si_Al–H_i(-2)", "centre": "repulsive", "energy_released_eV": {"HSE06": 0.98, "DD-r²SCAN": 1.68, "HISS": 1.47, "r²SCAN": 0.62}, "barrier_on_the_curves_eV": {"HSE06": 0.09, "DD-r²SCAN": 0.01, "HISS": 0.03}, "Marcus's_barrier_eV": {"HSE06": 0.08, "DD-r²SCAN": 0.01, "HISS": 0.03, "r²SCAN": 0.16}, "absorbed_light_that_frees_the_carrier_eV": {"HSE06": 2.71, "DD-r²SCAN": 3.55, "HISS": 3.36, "r²SCAN": 2.33}, "direct_multiphonon_cross_section_at_300_K_cm²": {"HSE06": 4.8e-17, "DD-r²SCAN": 4.8e-16, "HISS": 2.4e-16, "r²SCAN": 3.3e-18}, "its_range_among_the_hybrids_in_decades": 1.0, "in_HSE06": {"coupling_eV_per_u½Å": 0.15, "coupling_taken_at": "Si_Al–H_i(-2)", "Sommerfeld_factor_at_300_K": 0.011, "coefficient_at_300_K_cm³_per_s": 9.1e-10, "cross_section_cm²": {"150 K": 1e-17, "450 K": 1.1e-16}, "its_activation_energy_near_300_K_eV": 0.06}}, "hole_capture": {"reaction": "Si_Al–H_i(-2) + h⁺ → Si_Al–H_i(-1)", "centre": "attractive", "energy_released_eV": {"HSE06": 7.14, "DD-r²SCAN": 8.47, "HISS": 7.98, "r²SCAN": 6.53}, "barrier_on_the_curves_eV": {"HSE06": "over 2.5", "DD-r²SCAN": "over 2.5", "HISS": "over 2.5", "r²SCAN": "over 2.5"}, "Marcus's_barrier_eV": {"HSE06": "over 2.5", "DD-r²SCAN": "over 2.5", "HISS": "over 2.5", "r²SCAN": "over 2.5"}, "emitted_light_eV": {"HSE06": 5.41, "DD-r²SCAN": 6.6, "HISS": 6.09, "r²SCAN": 4.82}, "its_width_at_0_K_eV": {"HSE06": 0.82, "DD-r²SCAN": 0.85, "HISS": 0.85, "r²SCAN": 0.81}, "doubts_on_the_cross_section": "In HSE06 the capture releases over three times its relaxation energy, where one vibration gives far too little, and other routes usually take over. An attractive centre often captures much faster through its hydrogen-like states.", "direct_multiphonon_cross_section_at_300_K_cm²": {"HSE06": "under 1e-24", "DD-r²SCAN": "under 1e-24", "HISS": "under 1e-24", "r²SCAN": "under 1e-24"}, "in_HSE06": {"coupling_eV_per_u½Å": 0.01, "coupling_taken_at": "Si_Al–H_i(-1)", "Sommerfeld_factor_at_300_K": 31.0}}, "agreement_between_methods": {"the_level_lies": {"in the gap's upper half": "HSE06, DD-r²SCAN, HISS and r²SCAN"}, "the_lower_barrier_on_the_curves_is": {"the electron's": "HSE06, DD-r²SCAN, HISS and r²SCAN"}, "the_electron's_capture_is": {"not inverted": "HSE06, DD-r²SCAN, HISS and r²SCAN"}, "the_hole's_capture_is": {"inverted": "HSE06, DD-r²SCAN, HISS and r²SCAN"}, "range_of_λ_among_the_hybrids_as_percent_of_its_mean": 11}, "atoms_in_HSE06": {"orbital_that_takes_the_carrier": "By Löwdin's projections at x = 0.5 and one k-point, which can make like atoms differ, it has 58% on Si1 (mostly s), 6% on O3 (mostly p), 6% on O2 (mostly p) and 6% on O1 (mostly p), and 1% on the half of the atoms that is furthest from the defect.", "bonds_and_near_distances_that_change_most_Å_from_-1_to_-2": ["O3–Si1 1.801 → 1.957", "O2–Si1 1.801 → 1.956", "O1–Si1 1.801 → 1.954", "O2–Al4 1.956 → 1.862", "O3–Al2 1.956 → 1.862", "Al3–O1 1.956 → 1.863"], "columns": "atom | place at x = 0, in Å from the defect's middle | move to x = 1, in Å | moments at x = 0 and 1, in μB | Bader charges likewise", "nearest_atoms": ["H1 | 0.00 0.00 -0.70 | 0.00 0.00 0.06 | 0.01 0.00 | -0.78 -0.79", "Si1 | 0.00 0.00 0.70 | 0.00 0.00 0.10 | 0.48 0.00 | 2.46 1.70", "Al1 | 0.00 0.00 -2.47 | 0.00 0.00 0.05 | 0.00 0.00 | 2.58 2.58", "O1 | -1.78 0.10 0.48 | -0.13 0.02 -0.06 | 0.07 0.00 | -1.73 -1.73", "O2 | 0.80 -1.60 0.48 | 0.05 -0.12 -0.06 | 0.07 0.00 | -1.73 -1.73", "O3 | 0.98 1.49 0.48 | 0.08 0.10 -0.06 | 0.07 0.00 | -1.73 -1.73", "O4 | 1.75 -0.10 -1.74 | 0.01 0.00 0.00 | 0.00 0.00 | -1.72 -1.72", "O5 | -0.79 1.57 -1.74 | 0.00 0.01 0.00 | 0.00 0.00 | -1.72 -1.72", "O6 | -0.97 -1.47 -1.74 | -0.01 -0.01 0.00 | 0.00 0.00 | -1.72 -1.72", "Al2 | 2.42 1.40 -0.85 | 0.00 0.02 0.00 | 0.01 0.00 | 2.59 2.58", "Al3 | -2.42 1.39 -0.85 | -0.02 -0.01 0.00 | 0.00 0.00 | 2.59 2.58", "Al4 | 0.01 -2.79 -0.85 | 0.02 -0.01 0.00 | 0.01 0.00 | 2.59 2.58"]}, "curves_in_HSE06": {"columns": "x | Q in u½Å | the cell's energy in eV above its own minimum, of Si_Al–H_i(-1) | of Si_Al–H_i(-2). Brackets mark a point that the curve leaves out, as one charge's electrons are changing their state there or before it, and a dash one that wasn't obtained.", "points": ["-1.35 | -2.22 | 2.386 | –", "-0.96 | -1.58 | 1.376 | (3.354)", "-0.63 | -1.04 | 0.604 | (2.708)", "-0.31 | -0.52 | 0.148 | (2.022)", "0.00 | 0.00 | 0.000 | 1.299", "0.25 | 0.41 | 0.089 | 0.762", "0.50 | 0.82 | 0.349 | 0.344", "0.75 | 1.23 | 0.769 | 0.086", "1.00 | 1.64 | 1.337 | 0.000", "1.32 | 2.17 | 2.259 | 0.138", "1.67 | 2.74 | 3.494 | 0.596", "2.03 | 3.33 | 5.005 | 1.393", "2.41 | 3.97 | 6.858 | 2.592"]}, "host_crystal": {"primitive_cell_Å": ["-4.7596 0.0000 0.0000", "2.3798 -4.1219 0.0000", "-2.3798 1.3740 4.3321"], "supercell_matrix": [[-2, -3, -1], [0, 2, -1], [3, 0, -1]], "nearest_image_Å": 12.7, "means_over_directions_in_r²SCAN": {"optical_permittivity": 3.1, "static_permittivity": 10.1, "mean_longitudinal_optical_phonon_meV": 108}, "masses_of_one_band_and_valley_in_HSE06": {"electron": {"density_of_states": 0.38, "harmonic_mean": 0.38}, "hole": {"density_of_states": 2.1, "harmonic_mean": 0.9}}}, "notes_on_the_results": {"notes_with_values_in_HSE06_unless_they_name_another_method": ["This Si_Al–H_i(-2) lies 0.54 eV above the lowest that was found at that charge, and so is metastable. The level between the two charges' lowest states is at 6.60 eV from the valence band's edge."]}, "run_times": ["HSE06 relaxation and search for lower electronic states in our DFT code, 4 runs (191 atoms): 19 to 24 s each on one H100.", "HSE06 in our DFT code: both charges' relaxations, the points of both curves, and the searches for lower electronic states (191 atoms): 137 s on one H100.", "HSE06 relaxation of the perfect supercell, and band edges in the primitive cell, in our DFT code (190 atoms): 22 s on one H200.", "HSE06 electron–phonon couplings with the band edges in our DFT code (191 atoms): 119 s on one H100.", "DD-r²SCAN in our DFT code: both charges' relaxations, the points of both curves, and the searches for lower electronic states (191 atoms): 181 s on one H100.", "DD-r²SCAN relaxation of the perfect supercell, and band edges in the primitive cell, in our DFT code (190 atoms): 14 s on one H200.", "HISS in our DFT code: both charges' relaxations, the points of both curves, and the searches for lower electronic states (191 atoms): 228 s on one H100.", "HISS relaxation of the perfect supercell, and band edges in the primitive cell, in our DFT code (190 atoms): 28 s on one H200.", "r²SCAN in our DFT code: both charges' relaxations, the points of both curves, and the searches for lower electronic states (191 atoms): 674 s on 32 vCPUs (AMD EPYC 9755).", "r²SCAN relaxation of the perfect supercell, and band edges in the primitive cell, in our DFT code (190 atoms): 12 s on 32 vCPUs (AMD EPYC)."]}